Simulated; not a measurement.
{"formula": "Ba2ZnO3", "space_group": "C2/c", "property": "doping limits", "method": {"name": "r²SCAN supercells of the charged native defects, at one k-point, corrected for their size, and set against HSE06's band edges", "program": "VASP 6.6.1, with our DFT code for the band edges and the permittivity, and pydefect 0.10.1 for the correction", "known_error": "Where two crystals' limits differed by 0.75 eV or more, the one with the lower value had reached the higher measured carrier density in 26 of 26 p-type pairs, mostly against three oxides, and 36 of 47 n-type ones, and in wide gaps the limits can be too hopeful by 0.7 eV or more."}, "notes": ["The limits are from vacancies of Ba, Zn and O; interstitial Ba, Zn and O; the antisites O on Ba, O on Zn, Ba on O and Zn on O. Of the sites of O, only three were calculated. Net charges are in brackets, with any spin. With its electrons paired, each is taken at its usual charges, or, if it has none, at growing charges of both signs, up to one that is too great for it, and beyond 4 only as far as its ions' full charges lead. Unpaired electrons are tried where one of those states has a level for them. A listed state needn't be the defect's stable one anywhere in the gap, and at a high charge may include carriers that the host traps beside it. The supercell has 72 atoms, and its images lie 10.5 Å apart. There, at one mean-value k-point, away from Γ, VASP relaxed 94 defect structures with PBEsol, and then, with r²SCAN, each defect's best at each charge that it held. A relaxation stops, often at its first step in the second functional, once it is predicted to gain under 4 meV more in the first or 8 meV in the second, and that gain is counted. One that runs out of steps may have up to 50 meV left. The size correction (after Kumagai and Oba) uses a static permittivity of 17 to 22 by axis.", "A limit is the Fermi level at which the first of these native defects costs nothing, and says nothing of whether a dopant dissolves or is shallow.", "The remaining notes are on the crystal's structure and ground state.", "The gap in r²SCAN is typically 20 to 30% too narrow, by our tests."], "caution": "Some of these results are doubtful; see the notes after them.", "structure": {"cell": {"a": 5.849, "b": 11.374, "c": 12.585, "beta": 93.29}, "sites": [["Ba", "8f", 0.2336, 0.2051, 0.3474], ["Ba", "8f", 0.2409, 0.1037, 0.925], ["Zn", "8f", 0.2294, 0.4983, 0.8362], ["O", "4e", 0, 0.003, 0.25], ["O", "4e", 0, 0.4063, 0.25], ["O", "8f", 0.1818, 0.3297, 0.8669], ["O", "8f", 0.2271, 0.0985, 0.5352]], "relaxed_in": "r²SCAN", "starting_structure": "a measured one from the Crystallography Open Database"}, "values": {"host_band_gap_eV": 4.41, "p_type_limit_above_valence_band_eV": 0.46, "n_type_limit_below_conduction_band_eV": 0.92, "growth_for_these_limits": "the best for each doping"}, "ground_state": {"method": "r²SCAN", "program": "our DFT code", "energy_above_hull_meV_per_atom": 0, "magnetic_order": "none"}, "notes_on_the_results": {"notes": ["Aligned by the mean electrostatic potential, HSE06's valence-band top lies 0.81 eV below r²SCAN's, and its conduction-band bottom 0.21 eV above r²SCAN's, whose gap is 3.39 eV with the supercell's settings. The chemical potentials are bounded by the crystal's competing phases, calculated in our DFT code with r²SCAN at 0 K, and by O₂ at 1000 K and 1 bar, with free energies from CODATA and the NIST-JANAF tables. Any lower form of its own formula is ignored.", "p-type limit: 0.46 eV, counted from the valence-band top into the gap. With the Fermi level there, the O vacancy (2+) costs nothing. This is in the growth that favours p-type doping most, with chemical potentials, counted from the elements at 0 K, of −4.42 eV for Ba, −2.60 eV for Zn and −1.10 eV for O, in equilibrium with O₂ gas at 1000 K and 1 bar and solid BaO from the Materials Project.", "In that growth, with the Fermi level at the valence-band top, the formation energies, in the order in which the donors would pin it, are −0.93 eV for the O vacancy (2+), 1.09 eV for Ba on O (4+), 0.55 eV for interstitial Zn (2+), 2.78 eV for Zn on O (3+, spin 1/2), 2.08 eV for interstitial Ba (2+), 3.72 eV for Ba on O (3+, spin 1/2), 1.27 eV for the O vacancy (+, spin 1/2), 3.46 eV for Zn on O (2+), 2.79 eV for O on Zn (+, spin 1/2), 6.10 eV for Ba on O (2+), 3.98 eV for interstitial Zn (+, spin 1/2), 5.90 eV for interstitial Ba (+, spin 1/2), 6.34 eV for Zn on O (+, spin 1/2) and 9.87 eV for Ba on O (+, spin 1/2). For Zn on O (4+) there is only a rough estimate from PBEsol, by which it would pin the Fermi level later. Around the O vacancy (2+), its 2 nearest Zn (at first 1.97 Å away) move about 0.2 Å outwards.", "n-type limit: 0.92 eV, counted from the conduction-band bottom into the gap. With the Fermi level there, the Ba vacancy (2−) costs nothing. This is in the growth that favours n-type doping most, with chemical potentials, counted from the elements at 0 K, of −1.90 eV for Ba, −0.09 eV for Zn and −3.61 eV for O, in equilibrium with solid BaO from the Materials Project and solid BaZn₁₃ from the Materials Project.", "In that growth, with the Fermi level at the conduction-band bottom, the formation energies, in the order in which the acceptors would pin it, are −1.84 eV for the Ba vacancy (2−), −1.44 eV for the Zn vacancy (2−), −2.09 eV for O on Ba (4−), −1.47 eV for O on Zn (4−), −0.65 eV for interstitial O (2−), −0.14 eV for O on Ba (3−, spin 1/2), 0.38 eV for O on Zn (3−, spin 1/2), 3.60 eV for Zn on O (5−, spin 1/2), 3.24 eV for Zn on O (4−, spin 1), 1.88 eV for O on Ba (2−), 1.97 eV for O on Zn (2−), 3.29 eV for Zn on O (3−, spin 1/2), 2.94 eV for Zn on O (2−), 1.54 eV for interstitial O (−, spin 1/2), 1.79 eV for the Zn vacancy (−, spin 1/2), 10.97 eV for Ba on O (5−, spin 1/2), 2.26 eV for the Ba vacancy (−, spin 1/2), 10.39 eV for Ba on O (4−), 8.59 eV for Ba on O (3−, spin 3/2), 3.28 eV for Zn on O (−, spin 1/2), 8.01 eV for Ba on O (2−), 5.02 eV for O on Zn (−, spin 1/2), 6.02 eV for O on Ba (−, spin 1/2) and 8.19 eV for Ba on O (−, spin 1/2). Where a defect costs more at a greater charge, by these energies it never takes that charge with the Fermi level in the gap. For a lower form of Ba on O (4−) there is only a rough estimate from PBEsol, by which it would pin the Fermi level later. Around the Ba vacancy (2−), its 6 nearest O (at first 2.65 to 2.91 Å away) move by 0.1 to 0.4 Å outwards.", "HSE06 often falls short in a gap this wide. DD-RSH-CAM, a hybrid whose exact exchange follows the crystal's screening in r²SCAN, puts the band edges 5.8 eV apart, by our DFT code and without spin–orbit coupling. In oxides that is often 0.5 eV or more too wide. With its edges in place of HSE06's, the same defects would give a p-type limit of 1.46 eV and an n-type limit of 1.32 eV. In our tests on four oxides and nitrides, published n-type limits lay within about 0.2 eV of DD-RSH-CAM's, and three p-type ones between the two hybrids'.", "O on Ba (2+), O on Ba (+) and O on Zn (2+) are left out, since each doesn't hold that charge here, and takes electrons from the valence band or from distant atoms. Whether a defect holds a charge was tested only in PBEsol or r²SCAN, so a state that is left out might be held with the Fermi level between r²SCAN's band edge and HSE06's. The p-type limit lies beyond r²SCAN's own band edge, so such a state could pin the Fermi level sooner. A hole or an electron in a wide orbital that is made of a band's own states is taken to move with that band's edge from r²SCAN to HSE06. The formation energies above include that change, which is 0.81 eV for the Ba vacancy (−, spin 1/2) and 0.81 eV for O on Ba (−, spin 1/2)."]}, "run_times": {"this_property": ["Our DFT code, r²SCAN single point (24 atoms, 24 k-points): 13 s on 4 vCPUs (AMD EPYC).", "Our DFT code, HSE06 single point with band energies (24 atoms, 20 k-points, bands at 1 k-point): 2.6 min on 16 vCPUs (AMD EPYC).", "Our DFT code, r²SCAN single point with band energies (24 atoms, 50 k-points, bands at 4 k-points): 10 s on 16 vCPUs (AMD EPYC).", "Our DFT code, r²SCAN DFPT Γ-point phonons, permittivity and Born charges with their ground state (24 atoms, 24 k-points, further k-points of its own for the field's response): 72 s on 16 vCPUs (AMD EPYC).", "pydefect, finite-size charge corrections, 134 runs: 1 to 3 s each on 4 vCPUs, summing to 5.0 min.", "Our DFT code, r²SCAN DFPT permittivity and Born charges with their ground state (24 atoms, 24 k-points, further k-points of its own for the field's response): 25 s on 16 vCPUs (AMD EPYC).", "Our DFT code, RPA@r²SCAN dielectric matrix at one q-point with its ground state (24 atoms, 3 k-points, 1,744 empty bands, 150 eV screening cutoff): 49 s on 16 vCPUs (AMD EPYC).", "Our DFT code, DD-RSH-CAM single point (24 atoms, 20 k-points): 2.1 min on 16 vCPUs (AMD EPYC).", "Our DFT code, DD-RSH-CAM's screened stand-in single point with band energies (24 atoms, 20 k-points, bands at 1 k-point): 2.2 min on 16 vCPUs (AMD EPYC).", "Its runs, timed or not, include those on the perfect crystal, and any on an element, but not those behind its hull of competing phases."]}}